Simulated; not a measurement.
{"fragment": "Al(CH3)2", "formula": "AlC2H6", "covered_by": "CH3*, 8 in the cell, or 7.8 a nm²", "face": "IrAl(110)", "about": "Part of a network of reactions for the thermal atomic layer deposition of IrAl on itself. The slab was cut from the crystal at rev-vdW-DF2's lattice (a = 3.006 Å), and is 6.5 Å thick, with its lowest 50% of atoms held and Al and Ir outermost. In rev-vdW-DF2 it had the lowest surface energy, by only 1 to 3%, of 8 endings of 5 low-index faces that aren't polar, each in its smallest cell, at chemical potentials midway between those of the film's equilibria with its two neighbouring solids. In rev-vdW-DF2's tests of this slab with Cl, CO and an adatom, a finer k-mesh than the energies' moved an energy of adsorption by up to 0.04 eV (2.2%), a wider cell (where the site was the same) by 0.02 eV (1.0%), and more held layers by 0.08 eV (4.1%), where the percentages are of those energies' mean size.", "method": "Plane-wave PAW DFT in our DFT code. rev-vdW-DF2 made the structures and vibrations, from starts that learned potentials proposed, and r²SCAN+rVV10, optB88-vdW and RPBE are single points on those structures. optB88-vdW is close kin to rev-vdW-DF2, so their agreement shows little. RPBE has no dispersion, so it binds large fragments too weakly, to the slab and to each other. A star marks what is adsorbed. Energies are electronic, with no zero-point energy unless they say so. PET-MAD ran with D3 dispersion. The slab is Al32Ir32, with its lowest 32 atoms held, in a cell of 1.02 nm² by 25 Å, with a dipole correction. Its k-mesh is 2×2 shifted for structures and 3×3 for energies, which are extrapolated from a Gaussian smearing of 0.2 eV. Each energy had a search for lower electronic states. rev-vdW-DF2's also tested for a magnet, and the other methods have spin only where it found one. In a bond or a structure the slab's atoms are marked (s) and the layer's (l), and z is from the slab's highest atom under the layer alone. Atoms count as bonded within 1.22 times the sum of their covalent radii plus 0.1 Å, and hollows of different stacking aren't told apart. Wavenumbers are with the slab held still, so by the reduced mass the stretch of a bond to one of its atoms is too low, by up to about half where that atom is much the lighter. The layer is held still too, so the stretch of a heavy atom's bond to one of its light atoms can be several times too low. The layer's copies are spectators, and whatever the equation names is added to them. Every structure has that same count, which stay whole on the slab but are arranged anew, and its energy is taken against the layer alone, as its own search arranged it, which needn't be the lowest way. What is added can squeeze the spectators into the rest of a small cell, which can cost more than on a wide face at this coverage. Only a metal atom that is added, bare or in a complex, may bond to spectators, and not if one of its ligands is their like. Any other bond to one counts as another species, and so as another step. Whether such a layer would form, or last at a process's temperature, isn't tested here.", "the_layer_alone_in_rev-vdW-DF2": {"copies_by_their_bonds": {"C to 1 Ir": 8}}, "known_errors": ["Against 9 binding energies of H, O and small molecules on Ru, Rh and Ir, derived from measurements, the mean absolute error was 0.33 eV (29% of the mean size) in rev-vdW-DF2, 0.49 (43%) in r²SCAN+rVV10, 0.33 (29%) in optB88-vdW and 0.29 (25%) in RPBE. In rev-vdW-DF2, all of them were too strong. RPBE's error is mostly that of NH₃ and two alkanes, which it binds too weakly or not at all. In rev-vdW-DF2, 7 differences between them of over 0.2 eV (0.61 on average) were 25% off, and 100% had the right sign. So rev-vdW-DF2 missed our pass mark (0.2 eV and 25%, with differences under 50% off and 85% right in sign). Trends between faces are barely tested. No measured case had a halogen, a precursor or a large ligand, or was on Mo or a compound.", "In all 26 whole reactions that were checked against tabulated enthalpies (of metal halides, carbonyls and RuO₄), all four methods put the way from the gaseous precursor to the film too far uphill, by a mean 1.6 to 1.9 eV a molecule (47% to 57% of the mean size). Their spread doesn't show this error, and how it's shared among the steps is unknown.", "That check is of clean faces. Among spectators only two values were checked, water's binding among O on Ru and CO's barrier to burning among O on Rh (with 0.44 of a layer, against the measured 0.5), and the mean absolute error was 0.18 eV (20% of the mean size) in rev-vdW-DF2, 0.33 (37%) in r²SCAN+rVV10, 0.18 (21%) in optB88-vdW and 0.27 (30%) in RPBE. These are too few for a pass.", "A lower arrangement may exist. A fragment that is no step's reactant has seldom had such a start.", "Of 161 random states and tops on covered faces, a search twice as long from another seed found one lower by over 0.1 eV for 29 (18%), by 1.12 eV at most, and only a higher one for 25. It found one for 1 of the 2 that had none.", "In 14 random cases with no spin in the narrower cells, VASP's r²SCAN+rVV10 gave the saddles' heights over their two ends within 0.008 eV of this program's on average (1.0% of their mean size), and 0.04 eV at worst."], "search": "The learned potential PET-MAD relaxed 72 starts, and then 32 changes to the lowest. Some were set aside, as it bonded to a spectator (24 starts); a spectator rose out of contact with the slab (16 starts); it broke up (2 starts). Another learned potential relaxed the lowest again. DFT relaxed 5 of the proposed structures.", "reaction": "Al(solid) + 2 CH4(g) → Al(CH3)2* + H2(g)", "its_energy_eV": {"covered": {"rev-vdW-DF2": 1.14, "r²SCAN+rVV10": 0.9, "optB88-vdW": 1.04, "RPBE": 2.5, "range": "1.60 eV, 115% of their mean size (0.24 eV without RPBE)", "signs": "agree"}, "clean": {"rev-vdW-DF2": -0.48, "r²SCAN+rVV10": -0.64, "optB88-vdW": -0.54, "RPBE": 0.26}}, "rise_from_the_clean_face_eV": {"rev-vdW-DF2": 1.62, "r²SCAN+rVV10": 1.54, "optB88-vdW": 1.57, "RPBE": 2.24, "range": "0.70 eV, 40% of their mean size (0.08 eV without RPBE)", "signs": "agree"}, "in_rev-vdW-DF2": {"bonded": "Al to 1 Ir", "bonded_on_the_clean_face": "Al to 2 Al and 2 Ir; C to 1 Ir", "bonds_to_the_slab_Å": {"Al1–Ir(s)": [2.48]}, "own_bonds_Å": {"Al1–C2": 2.0, "C2–H3": 1.1, "C2–H4": 1.1, "C2–H5": 1.1, "Al1–C6": 1.98, "C6–H7": 1.1, "C6–H8": 1.1, "C6–H9": 1.1}, "bader_charge_e": 0.69, "bader_charges_e": {"Al1": 2.14, "C2": -0.68, "H3": -0.01, "H4": -0.03, "H5": -0.01, "C6": -0.69, "H7": -0.01, "H8": -0.01, "H9": -0.02}, "work_function_eV": {"the_layer_alone": 4.68, "with_it": 4.61}, "wavenumbers_cm-1": "100 118 132 150 175 187 213 235 265 549 569 588 628 646 696 1159 1176 1393 1400 1404 1412 2913 2923 2969 2989 3023 3029", "to_the_nearest_spectators_Å": ["H4–H(l) 1.94", "H9–H(l) 1.98", "H4–H(l) 2.05"], "structure_Å": "Al1 0.00 0.00 2.41; C2 0.95 -1.33 3.56; H3 1.67 -0.79 4.21; H4 1.50 -2.13 3.06; H5 0.23 -1.80 4.25; C6 -0.94 1.17 3.70; H7 -0.31 1.18 4.61; H8 -1.92 0.76 4.00; H9 -1.11 2.22 3.42; Ir(s) -0.18 -0.20 -0.05; H(l) 3.34 -2.56 2.58; H(l) -2.85 2.57 2.56; H(l) 1.90 -4.07 2.49"}, "notes_on_the_results": {"doubts": ["In rev-vdW-DF2 1 of 5 starts of Al(CH3)2* didn't stay as they were. The lowest of those bonded to a spectator, or changed or pushed off one, 0.19 eV above the given state."]}, "run_times": ["a search for a fragment's layers with the learned potential PET-MAD (120 atoms): 3,620 s on 16 vCPUs (AMD EPYC).", "anneals by molecular dynamics, and relaxations with a learned potential, and not DFT (96 atoms): 105 s on one shared H100.", "relaxations with a learned potential, and not DFT, 2 runs (96 to 105 atoms): 1 to 2 s each on one shared H100.", "rev-vdW-DF2 relaxation of a slab in our DFT code, 9 runs (96 to 105 atoms): 54 to 381 s each on 16 vCPUs (AMD EPYC, Intel Xeon).", "rev-vdW-DF2 single point on a slab in our DFT code, with a search for lower electronic states, 4 runs (96 to 105 atoms): 22 to 491 s each on 16 vCPUs (AMD EPYC, Intel Xeon).", "a search for a fragment's poses with the learned potential PET-MAD (73 atoms): 284 s on 16 vCPUs (AMD EPYC).", "a search for a fragment's poses among spectators with the learned potential PET-MAD (105 atoms): 741 s on 16 vCPUs (Intel Xeon).", "r²SCAN+rVV10 single point on a slab in our DFT code, with a search for lower electronic states, 2 runs (96 to 105 atoms): 116 to 368 s each on 16 vCPUs (AMD EPYC, Intel Xeon).", "optB88-vdW single point on a slab in our DFT code, with a search for lower electronic states, 2 runs (96 to 105 atoms): 39 to 120 s each on 16 vCPUs (AMD EPYC, Intel Xeon).", "RPBE single point on a slab in our DFT code, with a search for lower electronic states, 2 runs (96 to 105 atoms): 24 to 44 s each on 16 vCPUs (AMD EPYC, Intel Xeon).", "rev-vdW-DF2 force constants of an adsorbate by finite differences in our DFT code, 2 runs (105 atoms): 361 to 388 s each on 16 vCPUs (AMD EPYC, Intel Xeon)."]}